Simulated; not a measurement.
{"formula": "KCuCdS2", "space_group": "P2/c", "property": "Bader charges", "method": {"name": "r²SCAN+rVV10, with Bader's analysis of the density", "program": "our DFT code", "known_error": "In our tests on over 100 crystals, our DFT code's and VASP's mean charges of an element differed by 0.01 e in the median, and by about 0.3 e at most, in perchlorates, where our DFT code's match a calculation with all the electrons."}, "notes": ["A Bader charge is not an oxidation state: in a salt it's usually smaller, and in an alloy it also counts how the atoms share the space.", "Our own script averages the atoms' charges, and gives any maximum of the density on a bond between two like atoms of a non-metal or metalloid to those atoms.", "The remaining notes are on the crystal's structure and ground state.", "r²SCAN+rVV10 puts Cu's and Ag's filled d levels too high, so such a compound's gap is typically 0.6 to 1.1 eV too narrow, and can close."], "values": {"mean_charges_e": {"K": 0.83, "Cu": 0.31, "Cd": 0.86, "S": -1.0}, "mean_basin_volumes_Å3": {"K": 21.4, "Cu": 17.9, "Cd": 18.6, "S": 31.3}}, "structure": {"cell": {"a": 7.078, "b": 5.045, "c": 6.978, "beta": 104.6}, "sites": [["K", "2e", 0, 0.2771, 0.25], ["Cu", "2b", 0.5, 0.5, 0], ["Cd", "2f", 0.5, 0.9886, 0.25], ["S", "4g", 0.2681, 0.2202, 0.9455]], "relaxed_in": "r²SCAN+rVV10", "starting_structure": "a calculated one from the Alexandria database"}, "ground_state": {"method": "r²SCAN+rVV10", "program": "our DFT code", "energy_above_hull_meV_per_atom": 16, "magnetic_order": "none"}, "run_times": {"this_property": ["Our DFT code, r²SCAN+rVV10 single point with Bader charges (10 atoms, 168 k-points): 9 s on 16 vCPUs (AMD EPYC)."]}}